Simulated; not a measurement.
{"formula": "Pt3Ag", "space_group": "P4/mmm", "property": "magnetic ground state among collinear orders", "method": {"name": "r²SCAN", "program": "dft", "known_error": "On metals with no moment on V to Ni or in an f shell in our tests, it told rightly whether a magnet has a net moment or is an antiferromagnet in 4 of 7, gave moments to 7 of 18 that have no magnetic order, and made weak magnets' moments several times too large. Its competing phases and elements may have used any of our builds. Put on one zero, their energies agreed within 0.13 meV per atom in nine of ten, but about one magnetic run in fifty ended in another state."}, "notes": ["The moments are spins alone, and a site's is that within a sphere whose radius is about 0.4 of its atom's shortest bond.", "A label such as Pt1 counts that element's sites, in the structure's order.", "The values with spin–orbit coupling rest on a further run, with no atom moved and the spins started along c. All the others leave it out."], "caution": "Some of these results are doubtful; see the notes after them.", "values": {"magnetic_order": "antiferromagnetic", "kind_of_order_is_decided_in_this_method": false, "net_moment_μB_per_formula_unit": 0.0, "site_moments_μB": {"Pt1": [0.34, -0.34], "Pt2": [0.23, -0.23]}, "with_spin_orbit": {"sizes_of_spin_moments_μB": {"Pt": 0.0}}, "without_it_on_the_same_k_points": {"sizes_of_spin_moments_μB": {"Pt": {"from": 0.22, "to": 0.35}}}, "list_of_orders": [{"order": "the ground state's order (spins opposed in all of the Pt2–Pt2 pairs at 4.24 Å)", "energy_meV_per_magnetic_atom": -0.4}, {"order": "parallel spins", "energy_meV_per_magnetic_atom": 0}, {"order": "no moments", "energy_meV_per_magnetic_atom": 3.6}]}, "structure": {"cell": {"a": 2.773, "c": 8.186}, "sites": [["Pt", "1a", 0, 0, 0], ["Pt", "2h", 0.5, 0.5, 0.2408], ["Ag", "1b", 0, 0, 0.5]], "relaxed_in": "r²SCAN", "starting_structure": "a calculated one from the Alexandria database"}, "ground_state": {"method": "r²SCAN", "program": "dft", "energy_above_hull_meV_per_atom": 51}, "notes_on_the_results": {"notes": ["By their coarse meshes of k-points, the list's energies can be several meV off.", "Another structure of this formula, one from Alexandria in space group R-3m, lies 24 meV per atom below the crystal.", "Another structure of this formula, one from the Materials Project in space group Pm-3m, lies 7 meV per atom below the crystal.", "The magnetic order is undecided, since the lowest states are too close to rank with confidence. One of them has a net moment of 0.8 μB per formula unit, and the values are for another. Spins are parallel out to 3.94 Å, and opposed in all of the Pt2–Pt2 pairs at 4.24 Å and in none of the Pt1–Pt2 pairs at 4.81 Å. The spins form (001) layers 2.0 to 4.2 Å apart, three up and three down. DFT often gives a metal weak moments that the real one lacks, so this one's may not be real.", "This is the lowest state found from 14 collinear starts. The list's distances and energies, per Pt, are from rougher runs with fewer k-points, on the structure relaxed from parallel spins. With the full k-points, and relaxed only where that promised a gain, this state lies 0.4 meV per Pt below parallel spins. Relaxing this order promised next to no gain, so its structure is the one to which the parallel start relaxed.", "Spin–orbit coupling takes the ground state's density of states at the Fermi level from 1.00 to 1.29 per eV per atom. So large a change may come from a sharp peak, and is then unreliable.", "The moments vanish in a run with spin–orbit coupling, so the magnetic order that is given may exist only without it."]}}